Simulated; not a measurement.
{"material": "amorphous Al₀.₅Y₀.₅O₁.₂₉N₀.₁₄ on GaN", "family": "amorphous insulators on GaN and silicon carbide", "design": {"channel": "GaN", "host": "Al", "guest": "Y", "share": 0.5, "nitrogen": 0.1}, "what": "one cell of amorphous Al₀.₅Y₀.₅O₁.₂₉N₀.₁₄", "formula": "Al23Y23N6O60", "method": "Quenched from the melt with the learned potential PET-MAD, which also gave the vibrations, and relaxed with its cell in r²SCAN (our DFT code). The gap with vibrations is from one snapshot, so its difference from the gap at rest is noisy. A gap is at Γ. It passes over one filled level for every 20 anions, and up to as many empty ones that are spread over fewer than ten atoms. The optical permittivity is from r²SCAN in VASP.", "check_against_measurements": {"summary": "Barriers for holes were compared with 18 photoemission values from three groups, mostly of simple oxides on GaN. A change of insulator within one group's values was 0.63 eV off, against 1.03 eV for predicting no change, but among the metal oxides alone it was hardly better than predicting no change. Barriers for electrons failed the same check (1.6 eV off, no better than no change), and oxynitrides, the interface's own dipole and the other properties are unchecked.", "properties": {"barrier for holes": {"bar": "missed, with an error in a change of 0.63 eV, where 0.5 was allowed and predicting no change gives 1.03", "least_change_taken_as_resolved": "0.65 eV"}}, "failed": {"barrier for electrons": "an error in a change of 1.63 eV, against a bar of 0.50 and 1.60 for predicting no change"}}, "known_limit": "Against 12 measured cases on GaN and SiC, ten of this method's conduction edges were within about 0.8 eV, as often high as low. MgO's was about 3 eV too low, and that of an oxide of Al and Ti 1.5 eV too high. So a change in the barrier for electrons between insulators was no better than predicting none.", "caveats": ["By our own rule, a cell is partly crystallised if its cations' strongest Bragg peak is over half a perfect crystal's. Glassy ones have 0.15 to 0.4 of it, and some lie between.", "The hybrid's gaps of these glasses can miss those of real films by about 2 eV either way. Silica's is 9.9 eV against a measured 8.9 (Afanas'ev and Stesmans, 2000), and MgO's barriers on GaN are 2.3 eV for holes and 0.1 for electrons, against a measured 1.2 and 2.8 (Supardan and colleagues, 2019)."], "quench_ps": 13.8, "partly_crystallised": false, "density_g_cm3": 3.971, "optical_permittivity_zz": 3.386, "gap_ev": {"r2scan": 3.18, "hse06": 4.045, "dielectric_dependent_pbe0": 5.142, "dielectric_dependent_pbe0_with_vibrations": 4.952}, "cations": {"Al": {"anions_around": 4.043, "median_bond_angstrom": 1.782}, "Y": {"anions_around": 6.391, "median_bond_angstrom": 2.315}}, "largest_force_left_ev_angstrom": 0.026, "structure_from_learned_potential": {"lattice_angstrom": [[11.579, 0.0, 0.0], [0.0, 11.579, 0.0], [0.0, 0.0, 11.579]], "sites_fractional": [["O", 0.612, 0.5293, 0.6637], ["Al", 0.6565, 0.8696, 0.6486], ["Al", 0.2397, 0.0158, 0.8346], ["Al", 0.9269, 0.1844, 0.2453], ["Y", 0.8737, 0.8411, 0.5098], ["O", 0.7257, 0.1621, 0.8142], ["O", 0.4261, 0.7145, 0.711], ["O", 0.0846, 0.1715, 0.5207], ["Y", 0.7881, 0.2357, 0.9786], ["N", 0.2047, 0.998, 0.991], ["O", 0.8726, 0.9016, 0.8241], ["Y", 0.0855, 0.4408, 0.7033], ["Al", 0.4325, 0.6194, 0.0155], ["O", 0.1551, 0.9493, 0.452], ["O", 0.6106, 0.2399, 0.3218], ["O", 0.6772, 0.864, 0.0899], ["O", 0.8827, 0.6641, 0.9488], ["O", 0.4063, 0.9356, 0.3598], ["O", 0.4159, 0.5511, 0.3863], ["Al", 0.0507, 0.2002, 0.8648], ["Y", 0.7353, 0.3831, 0.3561], ["Y", 0.879, 0.0573, 0.729], ["Al", 0.004, 0.4888, 0.4246], ["Al", 0.4342, 0.0209, 0.2361], ["O", 0.3574, 0.1194, 0.8203], ["O", 0.3786, 0.3532, 0.9175], ["Y", 0.4315, 0.3296, 0.282], ["O", 0.1908, 0.747, 0.3067], ["O", 0.8975, 0.4716, 0.3228], ["Al", 0.0367, 0.7145, 0.3073], ["O", 0.3228, 0.7713, 0.4943], ["Al", 0.0743, 0.9618, 0.3233], ["O", 0.9462, 0.1267, 0.9509], ["O", 0.0646, 0.2441, 0.2137], ["O", 0.8471, 0.2009, 0.6057], ["O", 0.5863, 0.4626, 0.2387], ["Y", 0.2478, 0.8303, 0.0971], ["N", 0.0943, 0.0746, 0.7673], ["Y", 0.2307, 0.4652, 0.0031], ["O", 0.1729, 0.2543, 0.9436], ["Al", 0.5322, 0.2768, 0.5627], ["O", 0.2742, 0.0516, 0.6032], ["Al", 0.6487, 0.4277, 0.0911], ["Y", 0.5086, 0.6386, 0.549], ["Y", 0.8955, 0.4867, 0.9143], ["O", 0.4121, 0.3055, 0.4725], ["O", 0.7525, 0.9758, 0.6037], ["N", 0.564, 0.9103, 0.7704], ["Y", 0.2617, 0.2254, 0.5563], ["Al", 0.1315, 0.3797, 0.2256], ["O", 0.3058, 0.6276, 0.0934], ["O", 0.6214, 0.659, 0.3968], ["O", 0.2285, 0.3145, 0.7149], ["O", 0.5525, 0.8337, 0.5406], ["O", 0.4796, 0.7591, 0.9688], ["Al", 0.5326, 0.8279, 0.0945], ["Y", 0.582, 0.8472, 0.3575], ["O", 0.0291, 0.6378, 0.4425], ["O", 0.979, 0.044, 0.245], ["O", 0.6502, 0.6802, 0.8327], ["O", 0.9135, 0.8637, 0.059], ["O", 0.6681, 0.3327, 0.5239], ["N", 0.8094, 0.4273, 0.0945], ["O", 0.751, 0.9276, 0.3819], ["Y", 0.55, 0.1104, 0.7693], ["O", 0.1106, 0.7658, 0.9775], ["O", 0.9799, 0.9595, 0.5904], ["Al", 0.9235, 0.5073, 0.1749], ["Y", 0.7643, 0.8063, 0.9303], ["Al", 0.2939, 0.2572, 0.8438], ["O", 0.5294, 0.3031, 0.7132], ["O", 0.5887, 0.0295, 0.238], ["O", 0.2017, 0.5751, 0.6298], ["O", 0.2021, 0.9583, 0.2379], ["O", 0.5522, 0.124, 0.576], ["O", 0.2727, 0.3617, 0.1744], ["Al", 0.5303, 0.5967, 0.2914], ["Y", 0.3857, 0.8975, 0.6255], ["Al", 0.5206, 0.7664, 0.8198], ["Y", 0.0279, 0.9448, 0.9315], ["O", 0.9596, 0.3193, 0.8179], ["O", 0.7945, 0.1378, 0.1586], ["O", 0.9811, 0.3944, 0.5409], ["Y", 0.719, 0.1158, 0.4727], ["N", 0.8596, 0.2289, 0.3773], ["O", 0.9705, 0.8484, 0.3389], ["O", 0.8459, 0.5229, 0.7284], ["O", 0.2611, 0.874, 0.7717], ["O", 0.3659, 0.5746, 0.8828], ["O", 0.1391, 0.4451, 0.3642], ["Al", 0.9814, 0.7231, 0.0482], ["Al", 0.9521, 0.2453, 0.504], ["Al", 0.7276, 0.6175, 0.7138], ["Y", 0.7558, 0.3456, 0.7003], ["O", 0.7487, 0.7434, 0.6296], ["O", 0.5173, 0.7203, 0.2032], ["O", 0.7099, 0.394, 0.8811], ["O", 0.4195, 0.922, 0.122], ["N", 0.9655, 0.6574, 0.1854], ["O", 0.1094, 0.5304, 0.8629], ["Al", 0.2676, 0.8681, 0.3801], ["Al", 0.6452, 0.166, 0.1955], ["O", 0.5463, 0.5185, 0.022], ["O", 0.0598, 0.4545, 0.1135], ["Al", 0.1155, 0.0293, 0.5941], ["Y", 0.2089, 0.1411, 0.1175], ["Y", 0.5202, 0.4511, 0.8378], ["Y", 0.8229, 0.9386, 0.2021], ["Y", 0.2367, 0.6077, 0.444], ["Y", 0.239, 0.6785, 0.7887], ["O", 0.6167, 0.2702, 0.0852], ["O", 0.3735, 0.1561, 0.221]]}, "structure_after_r2scan": {"lattice_angstrom": [[11.206, 0.199, 0.059], [0.199, 11.65, 0.017], [0.059, 0.017, 11.885]], "sites_fractional": [["O", 0.6244, 0.5289, 0.6654], ["Al", 0.6651, 0.8669, 0.6498], ["Al", 0.2319, 0.0251, 0.8325], ["Al", 0.9334, 0.1783, 0.2384], ["Y", 0.8857, 0.8282, 0.5018], ["O", 0.7332, 0.165, 0.8132], ["O", 0.4293, 0.7089, 0.7146], ["O", 0.0938, 0.1695, 0.5179], ["Y", 0.7804, 0.2435, 0.9794], ["N", 0.214, 0.0207, 0.9892], ["O", 0.8724, 0.9334, 0.848], ["Y", 0.064, 0.4576, 0.7064], ["Al", 0.4263, 0.6168, 0.0111], ["O", 0.1622, 0.9553, 0.4073], ["O", 0.6029, 0.2362, 0.3257], ["O", 0.6834, 0.8468, 0.0967], ["O", 0.8879, 0.6718, 0.9454], ["O", 0.4113, 0.9237, 0.3446], ["O", 0.4124, 0.5422, 0.4002], ["Al", 0.0465, 0.2181, 0.877], ["Y", 0.7313, 0.3735, 0.3578], ["Y", 0.901, 0.0517, 0.7163], ["Al", 0.9883, 0.4931, 0.4224], ["Al", 0.4416, 0.016, 0.2304], ["O", 0.3457, 0.1339, 0.7906], ["O", 0.3861, 0.3528, 0.918], ["Y", 0.4191, 0.3232, 0.3017], ["O", 0.1824, 0.7246, 0.3318], ["O", 0.8892, 0.4687, 0.3156], ["Al", 0.0293, 0.7065, 0.3022], ["O", 0.3328, 0.7662, 0.4897], ["Al", 0.0822, 0.9433, 0.2826], ["O", 0.96, 0.1658, 0.9911], ["O", 0.0709, 0.2478, 0.2272], ["O", 0.8521, 0.1965, 0.6008], ["O", 0.5742, 0.4574, 0.2439], ["Y", 0.2719, 0.8467, 0.0496], ["N", 0.0833, 0.0897, 0.7915], ["Y", 0.2252, 0.4688, 0.007], ["O", 0.1743, 0.2732, 0.9463], ["Al", 0.5303, 0.2779, 0.5678], ["O", 0.2629, 0.0229, 0.5958], ["Al", 0.6366, 0.4285, 0.1025], ["Y", 0.5118, 0.6339, 0.5525], ["Y", 0.8875, 0.4921, 0.9209], ["O", 0.3975, 0.2961, 0.4893], ["O", 0.7623, 0.97, 0.6021], ["N", 0.5672, 0.9069, 0.7701], ["Y", 0.2679, 0.2062, 0.5987], ["Al", 0.1282, 0.3861, 0.2318], ["O", 0.2983, 0.6274, 0.0895], ["O", 0.6204, 0.6479, 0.3991], ["O", 0.2187, 0.3318, 0.723], ["O", 0.5608, 0.8281, 0.5452], ["O", 0.4774, 0.757, 0.9724], ["Al", 0.537, 0.813, 0.1019], ["Y", 0.5852, 0.8348, 0.3647], ["O", 0.9913, 0.6441, 0.4405], ["O", 0.9968, 0.0405, 0.2073], ["O", 0.657, 0.6799, 0.8333], ["O", 0.912, 0.8656, 0.0643], ["O", 0.6665, 0.3322, 0.5229], ["N", 0.8002, 0.4332, 0.0921], ["O", 0.7524, 0.9204, 0.3858], ["Y", 0.5579, 0.1093, 0.7661], ["O", 0.1128, 0.7771, 0.9654], ["O", 0.0019, 0.9419, 0.5831], ["Al", 0.9148, 0.5093, 0.172], ["Y", 0.7667, 0.8151, 0.9301], ["Al", 0.2919, 0.2715, 0.843], ["O", 0.5305, 0.3058, 0.7134], ["O", 0.6006, 0.0285, 0.2367], ["O", 0.1759, 0.5961, 0.6409], ["O", 0.2136, 0.9012, 0.2135], ["O", 0.5539, 0.1252, 0.5806], ["O", 0.2736, 0.3628, 0.1774], ["Al", 0.5211, 0.5911, 0.2999], ["Y", 0.3848, 0.8823, 0.6331], ["Al", 0.521, 0.765, 0.8221], ["Y", 0.0177, 0.9816, 0.9638], ["O", 0.9513, 0.3273, 0.8188], ["O", 0.7946, 0.14, 0.1612], ["O", 0.9701, 0.3949, 0.5343], ["Y", 0.7217, 0.1076, 0.4739], ["N", 0.8638, 0.2146, 0.3741], ["O", 0.9684, 0.8491, 0.3223], ["O", 0.8606, 0.5239, 0.7313], ["O", 0.2727, 0.8782, 0.7927], ["O", 0.3595, 0.5778, 0.8822], ["O", 0.1321, 0.4591, 0.3632], ["Al", 0.9872, 0.7284, 0.0445], ["Al", 0.955, 0.2443, 0.498], ["Al", 0.7371, 0.6186, 0.7156], ["Y", 0.7623, 0.3439, 0.7007], ["O", 0.7655, 0.7423, 0.6349], ["O", 0.5123, 0.7143, 0.2121], ["O", 0.7101, 0.3966, 0.874], ["O", 0.4376, 0.9286, 0.1121], ["N", 0.9656, 0.6556, 0.177], ["O", 0.1006, 0.5332, 0.8696], ["Al", 0.2751, 0.8474, 0.3614], ["Al", 0.6421, 0.1687, 0.1988], ["O", 0.5434, 0.5171, 0.0207], ["O", 0.0547, 0.4487, 0.1151], ["Al", 0.1223, 0.0172, 0.535], ["Y", 0.2135, 0.1666, 0.1094], ["Y", 0.522, 0.454, 0.8363], ["Y", 0.8133, 0.9405, 0.2037], ["Y", 0.23, 0.6048, 0.4603], ["Y", 0.2184, 0.6845, 0.8022], ["O", 0.6109, 0.273, 0.0922], ["O", 0.3722, 0.1513, 0.2247]]}, "run_times": ["r²SCAN and HSE06 on the channel's crystal in our DFT code (4 atoms): 11 s on 16 vCPUs (Intel Xeon).", "melt, quench and vibrations of the glass with PET-MAD, 6 runs (112 atoms): 2,210 to 2,856 s each on 4 vCPUs (AMD EPYC).", "r²SCAN relaxation of the glass in our DFT code, 6 runs (112 atoms): 178 to 834 s each on 16 vCPUs (AMD EPYC, Intel Xeon).", "levels of the glass in our DFT code, once with HSE06 and twice with dielectric-dependent PBE0, 6 runs (112 atoms): 197 to 397 s each on 16 vCPUs (AMD EPYC, Intel Xeon).", "melt and quench of the insulator on the channel with PET-MAD, 10 runs (293 atoms): 1,160 to 1,787 s each on 16 vCPUs (AMD EPYC, Intel Xeon).", "r²SCAN relaxation of the stack in our DFT code, 10 runs (383 atoms): 338 to 972 s each on 16 vCPUs (AMD EPYC, Intel Xeon)."]}